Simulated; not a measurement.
{"material": "amorphous SiO₂/largely crystalline HfO₂ with an oxide layer of 75% Zr and 25% Gd", "family": "dipole layers between amorphous silica and largely crystalline hafnia", "design": {"dopant": "Gd", "codopant": "Zr", "share": 75}, "added_cations_1e14_per_cm2": {"Gd": 1.81, "Zr": 5.44}, "method": "Learned potentials made this structure. NEP89 quenched the two films, and PET-MAD relaxed them, and then, with every mass set to 25 u, melted the middle of the stack at 5000 K, held it at 3200 K for 4.5 ps, cooled it to 1400 K in 9 ps and then to 100 K, and relaxed it. r²SCAN in VASP at 420 eV (PAW, Γ point, dipole correction) then relaxed it for up to 12 steps, towards 0.12 eV/Å. Atoms tagged 0 stayed where the potentials put them, and those tagged 2 moved as one body. A threshold shift is the vacuum step of a blank, which is the same stack with a layer of HfO₂, less this stack's. The learned potential is poor for open 4f shells, so it melted Y in place of Gd, and only the DFT relaxation tells the two apart. There Gd is trivalent, with its 4f electrons held in the core, so their levels are left out of the gap. Our DFT code has no PAW file of Eu, Gd or Yb with 4f in the core, so VASP calculated these cells. The undoped ones are our DFT code's.", "check_against_measurements": "This method missed its check: for six elements, differences between mean shifts were 0.32 V off, where 0.25 was allowed and predicting no change gives 0.44. That supports a large change's direction, and not its size. The other quantities are unchecked. Measured with Gd alone, in other stacks: about −0.35 V from a cap of unknown dose, though +0.11 V without the gate's silicon overlayer (Caraveo-Frescas et al., Applied Physics Letters, 2012). No measured shift was compared for Zr.", "limits": "There is no silicon channel, gate metal or fixed charge, and the layer was put at the interface by hand. The potentials have no explicit long-range electrostatics. PET-MAD's energies favour large dipoles more than r²SCAN's do, so it probably exaggerates differences between layers. The slab's free faces can set its gap. The melt's height is fixed by an assumed volume for each oxide, which the added thickness mostly repeats.", "note": "This is one small glass. Its step scatters from glass to glass by 0.6 to 1.2 V, depending on the layer, so only the mean of many is a prediction. A state's shares are of its weight inside VASP's PAW spheres, and another division would give other shares.", "zero_of_the_shifts": "The blank only adds HfO₂ to HfO₂, which should shift nothing, yet its vacuum step lies 0.26 ± 0.05 V from that of the stack with no layer, for an unknown cause. So the zero of these shifts is unsure by about that much, and those from the blank were mostly more negative than the measured ones. This layer's mean shift is negative from the blank and positive from the stack with no layer, so the calculation doesn't show which way it moves a threshold.", "threshold_shift_of_all_cells_V": {"mean": -0.094, "standard_error": 0.072, "cells": 128, "mean_from_the_stack_with_no_layer": 0.171}, "r2SCAN": {"vacuum_step_hafnia_less_silica_eV": -1.727, "slab_gap_eV": 3.933, "highest_filled_state_shares": {"O": 0.91, "Si": 0.0, "Hf": 0.07, "Zr": 0.01, "Gd": 0.01}, "lowest_empty_state_shares": {"O": 0.15, "Si": 0.0, "Hf": 0.8, "Zr": 0.05, "Gd": 0.0}, "threshold_shift_V": 0.083, "largest_force_left_eV_per_angstrom": 0.093, "dopants": {"Gd": {"effective_coordination_number": 4.95, "oxygen_bond_angstrom": 2.271, "share_of_its_oxygens_on_Si": 0.55, "share_of_its_oxygens_on_Hf": 0.36}, "Zr": {"effective_coordination_number": 5.55, "oxygen_bond_angstrom": 2.108, "share_of_its_oxygens_on_Si": 0.31, "share_of_its_oxygens_on_Hf": 0.66}}, "Si_O_Si_bridges": 43, "oxygens_on_one_Si": 10, "O_O_bonds": 0}, "structure_from_the_learned_potentials": {"cell_angstrom": [10.5, 10.5, 29.0], "elements": "O Si Si O O Si Si O O Si O O Si O O O O O Si O O O O O O O O O Si O O Si O O O Si Si O O O Si O O O Si O O Si O O Si Si Si O Si O O O O Si O O Si Si Si O Si Si O O O O O O Hf O Hf Hf O O O O Hf Hf O Hf O O O O O O Hf Hf O O Hf Hf O O Hf O O Hf Hf O O O O Hf Hf O O Hf O O Hf O O O O O Hf O O Hf O Hf O Hf O O O O Hf O O O Hf O O O O Hf O O Zr O O Gd O Zr Zr O Gd O O O O O Zr O Zr Zr O O O", "tags": "01110100000101101000111101010101000000001111011110100011100101011101100111221122212122111222121122112212222111121121112212121211122222121122112111111111111111111111111", "positions_angstrom": [[0.079, 10.281, 7.586], [7.426, 5.766, 10.882], [5.448, 8.321, 11.507], [1.185, 3.727, 9.756], [1.404, 2.57, 7.382], [7.06, 3.185, 9.075], [5.028, 10.358, 6.95], [2.867, 2.865, 5.272], [10.083, 4.404, 7.606], [9.795, 4.608, 5.994], [2.537, 8.238, 8.354], [8.602, 2.963, 9.552], [1.362, 2.436, 5.761], [9.007, 8.666, 11.906], [4.142, 0.9, 10.65], [9.0, 10.304, 5.427], [8.593, 6.692, 10.133], [5.268, 10.115, 8.53], [1.043, 3.939, 8.182], [8.203, 4.44, 5.643], [8.58, 9.189, 9.144], [4.111, 7.916, 10.635], [2.443, 10.451, 12.421], [0.276, 8.519, 10.119], [4.459, 1.349, 6.647], [8.038, 1.997, 12.021], [0.972, 0.906, 5.37], [4.955, 8.7, 13.015], [0.024, 10.211, 5.949], [3.2, 6.073, 12.198], [4.045, 9.175, 6.417], [3.351, 1.241, 12.005], [6.815, 3.069, 7.426], [0.403, 8.743, 5.427], [2.076, 5.134, 7.787], [9.358, 0.05, 8.638], [3.682, 5.298, 8.009], [0.218, 3.483, 5.234], [10.279, 6.094, 5.544], [7.656, 1.917, 5.308], [3.263, 5.676, 15.827], [10.361, 2.613, 11.633], [7.976, 4.971, 12.173], [2.524, 2.592, 11.742], [0.621, 7.326, 6.168], [3.993, 5.426, 9.606], [6.37, 6.965, 11.383], [5.51, 0.415, 9.932], [6.102, 9.7, 10.869], [2.228, 7.192, 5.957], [1.792, 5.915, 13.022], [4.264, 2.882, 6.118], [7.805, 0.562, 6.172], [8.265, 0.832, 7.717], [9.078, 2.056, 10.811], [6.278, 1.841, 9.656], [6.768, 4.672, 9.765], [6.435, 10.212, 6.168], [4.238, 3.925, 7.376], [3.322, 6.504, 10.629], [4.31, 6.599, 7.256], [1.782, 6.597, 10.091], [3.308, 7.849, 6.966], [1.208, 3.417, 11.337], [1.176, 7.684, 9.042], [9.743, 0.768, 10.033], [7.058, 3.302, 5.855], [9.102, 8.231, 10.37], [4.51, 7.339, 20.063], [5.545, 3.432, 5.239], [0.199, 7.421, 7.752], [1.459, 3.353, 16.674], [6.95, 3.677, 19.918], [9.908, 2.001, 18.315], [4.219, 3.751, 22.24], [0.338, 3.754, 23.715], [5.923, 9.081, 19.644], [0.577, 5.561, 19.718], [5.635, 5.506, 21.758], [3.105, 5.501, 21.952], [2.779, 0.25, 23.763], [2.259, 5.663, 17.218], [6.883, 2.0, 23.341], [8.456, 3.692, 18.436], [8.356, 5.501, 21.953], [6.884, 8.999, 23.341], [9.732, 3.827, 20.119], [4.498, 0.294, 20.001], [9.46, 0.221, 16.533], [8.028, 7.249, 23.764], [5.588, 3.754, 23.713], [5.632, 2.004, 21.755], [3.48, 7.328, 18.19], [1.634, 8.998, 23.342], [7.396, 9.103, 18.127], [9.798, 7.235, 20.098], [1.634, 5.5, 23.343], [4.221, 7.251, 22.242], [9.837, 0.171, 20.085], [1.987, 9.14, 14.677], [1.634, 2.0, 23.341], [0.338, 0.254, 23.714], [3.956, 7.085, 16.081], [9.471, 3.751, 22.241], [9.47, 7.252, 22.241], [0.337, 7.255, 23.717], [0.383, 2.005, 21.757], [7.043, 0.315, 19.943], [1.856, 0.417, 19.341], [5.972, 5.494, 19.677], [0.001, 1.951, 16.19], [3.106, 9.0, 21.953], [8.134, 7.247, 16.153], [8.524, 0.262, 18.412], [8.029, 0.25, 23.763], [7.404, 5.412, 18.156], [0.51, 9.268, 16.176], [4.4, 3.631, 20.018], [2.779, 7.248, 23.765], [3.105, 2.002, 21.952], [9.279, 3.644, 16.547], [8.356, 9.001, 21.953], [3.3, 0.13, 17.733], [2.78, 3.75, 23.766], [1.873, 7.108, 19.595], [9.47, 0.252, 22.24], [4.3, 0.234, 15.857], [5.786, 1.959, 19.605], [7.019, 7.273, 19.762], [4.219, 0.252, 22.24], [5.587, 0.255, 23.713], [0.385, 5.505, 21.758], [8.356, 2.002, 21.951], [5.587, 7.254, 23.716], [8.392, 7.269, 18.167], [0.384, 9.004, 21.757], [0.793, 7.158, 13.008], [2.061, 8.846, 17.765], [6.884, 5.5, 23.342], [5.634, 9.004, 21.758], [9.975, 5.6, 18.059], [7.299, 1.967, 18.045], [8.03, 3.75, 23.765], [0.709, 1.986, 19.758], [2.184, 5.504, 14.586], [9.639, 5.198, 14.47], [0.279, 5.042, 16.185], [4.059, 4.245, 15.957], [4.59, 9.048, 18.072], [0.528, 9.246, 12.64], [1.074, 4.667, 12.316], [3.318, 3.854, 18.102], [0.764, 8.94, 19.584], [6.913, 2.981, 14.582], [5.061, 2.344, 15.287], [4.308, 2.054, 17.844], [10.023, 2.293, 14.344], [4.236, 1.354, 13.394], [1.594, 0.581, 16.558], [0.244, 7.158, 15.913], [3.716, 9.826, 14.136], [9.868, 9.13, 14.474], [8.492, 3.378, 13.529], [9.222, 7.2, 14.546], [9.976, 8.824, 18.087], [4.523, 5.496, 18.286], [1.734, 3.773, 19.431]]}, "structure_after_r2SCAN": {"cell_angstrom": [10.5, 10.5, 29.0], "elements": "O Si Si O O Si Si O O Si O O Si O O O O O Si O O O O O O O O O Si O O Si O O O Si Si O O O Si O O O Si O O Si O O Si Si Si O Si O O O O Si O O Si Si Si O Si Si O O O O O O Hf O Hf Hf O O O O Hf Hf O Hf O O O O O O Hf Hf O O Hf Hf O O Hf O O Hf Hf O O O O Hf Hf O O Hf O O Hf O O O O O Hf O O Hf O Hf O Hf O O O O Hf O O O Hf O O O O Hf O O Zr O O Gd O Zr Zr O Gd O O O O O Zr O Zr Zr O O O", "tags": "01110100000101101000111101010101000000001111011110100011100101011101100111221122212122111222121122112212222111121121112212121211122222121122112111111111111111111111111", "positions_angstrom": [[0.079, 10.281, 7.586], [7.389, 5.755, 10.759], [5.45, 8.322, 11.424], [1.268, 3.686, 9.721], [1.404, 2.57, 7.382], [7.114, 3.151, 9.048], [5.028, 10.358, 6.95], [2.867, 2.865, 5.272], [10.083, 4.404, 7.606], [9.795, 4.608, 5.994], [2.537, 8.238, 8.354], [8.678, 2.963, 9.5], [1.362, 2.436, 5.761], [8.889, 8.382, 11.853], [4.177, 0.994, 10.551], [9.0, 10.304, 5.427], [8.556, 6.611, 9.931], [5.268, 10.115, 8.53], [1.043, 3.939, 8.182], [8.203, 4.44, 5.643], [8.56, 9.167, 9.101], [4.081, 7.957, 10.58], [2.486, 10.473, 12.248], [0.223, 8.496, 10.09], [4.459, 1.349, 6.647], [8.048, 2.119, 11.959], [0.972, 0.906, 5.37], [5.002, 8.632, 12.952], [0.024, 10.211, 5.949], [3.145, 6.113, 12.151], [4.045, 9.175, 6.417], [3.408, 1.276, 11.927], [6.815, 3.069, 7.426], [0.403, 8.743, 5.427], [2.076, 5.134, 7.787], [9.358, 0.05, 8.638], [3.682, 5.298, 8.009], [0.218, 3.483, 5.234], [10.279, 6.094, 5.544], [7.656, 1.917, 5.308], [3.136, 5.654, 15.554], [10.497, 2.451, 11.524], [7.934, 5.078, 12.109], [2.61, 2.667, 11.782], [0.621, 7.326, 6.168], [4.002, 5.437, 9.602], [6.338, 6.967, 11.196], [5.545, 0.43, 9.903], [6.111, 9.718, 10.851], [2.228, 7.192, 5.957], [1.666, 5.949, 12.834], [4.264, 2.882, 6.118], [7.805, 0.562, 6.172], [8.265, 0.832, 7.717], [9.118, 2.067, 10.785], [6.385, 1.799, 9.638], [6.752, 4.617, 9.712], [6.435, 10.212, 6.168], [4.238, 3.925, 7.376], [3.319, 6.532, 10.587], [4.31, 6.599, 7.256], [1.773, 6.6, 10.061], [3.308, 7.849, 6.966], [1.257, 3.38, 11.289], [1.17, 7.688, 9.025], [9.686, 0.689, 10.074], [7.058, 3.302, 5.855], [9.044, 8.128, 10.268], [4.323, 7.304, 19.693], [5.545, 3.432, 5.239], [0.199, 7.421, 7.752], [1.29, 3.353, 16.477], [6.745, 3.655, 19.441], [9.631, 2.016, 17.918], [4.008, 3.722, 21.81], [0.126, 3.725, 23.285], [5.756, 9.034, 19.224], [0.323, 5.553, 19.318], [5.423, 5.477, 21.327], [2.894, 5.472, 21.522], [2.568, 0.221, 23.333], [2.083, 5.669, 16.912], [6.672, 1.971, 22.911], [8.232, 3.691, 17.954], [8.145, 5.472, 21.522], [6.672, 8.97, 22.911], [9.48, 3.824, 19.688], [4.262, 0.274, 19.564], [9.323, 0.218, 16.185], [7.817, 7.22, 23.334], [5.377, 3.725, 23.282], [5.421, 1.975, 21.325], [3.261, 7.301, 17.882], [1.423, 8.97, 22.912], [7.187, 9.096, 17.663], [9.596, 7.211, 19.716], [1.422, 5.471, 22.913], [4.009, 7.222, 21.812], [9.578, 0.148, 19.652], [1.868, 9.129, 14.39], [1.422, 1.971, 22.91], [0.127, 0.225, 23.284], [3.801, 7.081, 15.777], [9.26, 3.722, 21.81], [9.259, 7.224, 21.811], [0.126, 7.226, 23.287], [0.172, 1.976, 21.327], [6.807, 0.306, 19.484], [1.599, 0.439, 18.99], [5.796, 5.48, 19.255], [-0.082, 1.924, 15.895], [2.895, 8.971, 21.522], [7.954, 7.245, 15.588], [8.293, 0.255, 17.966], [7.818, 0.221, 23.333], [7.163, 5.389, 17.662], [0.354, 9.232, 15.838], [4.2, 3.597, 19.655], [2.567, 7.219, 23.335], [2.894, 1.974, 21.521], [9.108, 3.647, 16.08], [8.144, 8.972, 21.522], [3.124, 0.088, 17.503], [2.568, 3.721, 23.336], [1.645, 7.063, 19.226], [9.258, 0.223, 21.809], [4.172, 0.151, 15.696], [5.576, 1.951, 19.188], [6.823, 7.248, 19.255], [4.008, 0.223, 21.81], [5.376, 0.226, 23.283], [0.174, 5.476, 21.328], [8.145, 1.973, 21.521], [5.376, 7.225, 23.286], [8.149, 7.25, 17.574], [0.173, 8.975, 21.326], [0.685, 7.204, 12.785], [1.877, 8.841, 17.47], [6.673, 5.471, 22.912], [5.423, 8.975, 21.328], [9.722, 5.596, 17.655], [7.031, 1.955, 17.55], [7.818, 3.721, 23.335], [0.454, 2.0, 19.35], [1.991, 5.483, 14.384], [9.608, 5.248, 14.11], [0.138, 5.103, 15.837], [3.887, 4.209, 15.679], [4.392, 8.981, 17.743], [0.51, 9.364, 12.403], [0.973, 4.697, 12.128], [3.073, 3.829, 17.791], [0.505, 8.9, 19.194], [6.827, 3.064, 14.457], [5.038, 2.293, 15.216], [4.102, 2.048, 17.531], [10.021, 2.278, 14.058], [4.303, 1.275, 13.296], [1.455, 0.564, 16.25], [0.079, 7.179, 15.563], [3.679, 9.748, 13.987], [9.755, 9.177, 14.154], [8.442, 3.472, 13.499], [9.102, 7.243, 13.964], [9.751, 8.745, 17.669], [4.304, 5.474, 17.95], [1.503, 3.767, 19.134]]}, "run_times": ["melt and quench of 2 cells with the learned potential PET-MAD, 64 runs (167 atoms): 2,199 to 8,080 s each on 4 vCPUs (AMD EPYC, Intel Xeon).", "r²SCAN relaxation in VASP, 128 runs (167 atoms): 835 to 5,429 s each on 16 vCPUs (AMD EPYC, Intel Xeon).", "HSE06 single point in VASP, 4 runs (167 atoms): 1,705 to 3,071 s each on 16 vCPUs (AMD EPYC, Intel Xeon)."]}